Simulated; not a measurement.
{"formula": "SrPb2MgCl8", "space_group": "P2/m", "property": "electric field gradients and quadrupole couplings", "method": {"name": "r²SCAN+rVV10", "program": "dft", "known_error": "In our tests on 74 crystals, 83 quadrupole couplings of various elements lay typically 10% from the measured ones, and within 25% four times in five, though small ones can be far off."}, "notes": ["The gradients are for atoms at rest. Vzz is the tensor's principal value of largest size. A coupling is the size of eQVzz/h, for the isotope's tabulated quadrupole moment Q (Stone, IAEA, INDC(NDS)-0833, 2021). A site's number counts its element's sites in the structure's order.", "Spin–orbit coupling is left out, which can move the gradients at and beside Pb. In our tests it moved some heavy elements' by next to nothing, and Bi's in Bi₂Se₃ by over half.", "We haven't compared a gradient at Pb with measurement, so the known error doesn't cover it.", "The remaining notes are on the crystal's structure and ground state.", "Without spin–orbit coupling, the gap in r²SCAN+rVV10 of a halide of Tl or Pb is typically about 10% too narrow.", "With spin–orbit coupling a gap in r²SCAN+rVV10 is usually too narrow, so it needn't be nearer the real one than the gap without."], "caution": "Some of these results are doubtful; see the notes after them.", "values": {"sites": {"Sr": {"Vzz_1e21_V_per_m2": 4.77, "asymmetry": 0.49, "isotope": "87Sr", "quadrupole_coupling_size_MHz": 35.2, "highest_NQR_line_MHz": 5.75}, "Pb": {"Vzz_1e21_V_per_m2": 3.2, "asymmetry": 0.57}, "Mg": {"Vzz_1e21_V_per_m2": 0.161, "asymmetry": 0.99, "isotope": "25Mg", "quadrupole_coupling_size_MHz": 0.772, "highest_NQR_line_MHz": 0.205}, "Cl1": {"Vzz_1e21_V_per_m2": -5.18, "asymmetry": 0.29, "Vzz_axis": "at 75° to its shortest bond (to Sr)", "isotope": "35Cl", "quadrupole_coupling_size_MHz": 10.2, "highest_NQR_line_MHz": 5.19}, "Cl2": {"Vzz_1e21_V_per_m2": -8.18, "asymmetry": 0.89, "Vzz_axis": "at 77° to its shortest bond (to Mg)", "isotope": "35Cl", "quadrupole_coupling_size_MHz": 16.2, "highest_NQR_line_MHz": 9.08}, "Cl3": {"Vzz_1e21_V_per_m2": -6.42, "asymmetry": 0.89, "Vzz_axis": "at 84° to its shortest bond (to Mg)", "isotope": "35Cl", "quadrupole_coupling_size_MHz": 12.7, "highest_NQR_line_MHz": 7.14}}}, "structure": {"cell": {"a": 6.307, "b": 8.394, "c": 6.526, "beta": 90.26}, "sites": [["Sr", "1a", 0, 0, 0], ["Pb", "2l", 0.5, 0.2653, 0.5], ["Mg", "1b", 0, 0.5, 0], ["Cl", "2m", 0.2531, 0, 0.6389], ["Cl", "2n", 0.2211, 0.5, 0.6781], ["Cl", "4o", 0.2315, 0.279, 0.1402]], "relaxed_in": "r²SCAN+rVV10", "starting_structure": "a calculated one from the Alexandria database"}, "ground_state": {"method": "r²SCAN+rVV10", "program": "dft", "energy_above_hull_meV_per_atom": 77, "magnetic_order": "none"}, "notes_on_the_results": {"notes": ["By Löwdin's projections, Cl1's p orbital along the axis of Vzz holds 1.91 electrons, and the two across it 1.79 each on average; Cl2's p orbital along the axis of Vzz holds 1.95 electrons, and the two across it 1.81 each on average; Cl3's p orbital along the axis of Vzz holds 1.93 electrons, and the two across it 1.83 each on average. These counts move charge from anions to cations, so they compare only between sites with like neighbours, and to about 0.03 electron. In our tests an imbalance of under 0.2 electron followed the gradient poorly.", "Where the asymmetry is near 1, Vzz's sign and axis say little."]}, "run_times": {"this_property": ["r²SCAN+rVV10 single point with electric field gradients (12 atoms, 108 k-points): 10 s on 16 vCPUs (Intel Xeon).", "r²SCAN+rVV10 single point (12 atoms, 108 k-points): 13 s on 16 vCPUs (Intel Xeon).", "Together these used 6.1 vCPU-minutes."]}}